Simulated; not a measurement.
{"formula": "Rb3AgHg2F9", "space_group": "P-3m1", "property": "electric field gradients and quadrupole couplings", "method": {"name": "r²SCAN", "program": "dft", "known_error": "These runs use the DFT code's usual PAW data, as the ground state did."}, "notes": ["The gradients are for atoms at rest. Vzz is the tensor's principal value of largest size. A coupling is the size of eQVzz/h, for the isotope's tabulated quadrupole moment Q (Stone, IAEA, INDC(NDS)-0833, 2021). A site's number counts its element's sites in the structure's order.", "Spin–orbit coupling is left out, which can move the gradients at and beside Hg. In our tests it moved some heavy elements' by next to nothing, and Bi's in Bi₂Se₃ by over half.", "We haven't compared a gradient at Hg with measurement, so the known error doesn't cover it.", "The gradients are those of the magnetic state, whose order, uneven filling of the orbitals or slight distortion can give a site a gradient or an asymmetry that the structure's symmetry forbids. Where it makes a site's atoms differ, the largest is given. An NQR line leaves out the hyperfine field of that order, which would split it.", "The remaining notes are on the crystal's structure and ground state.", "Without a U, r²SCAN can turn an insulating oxide or halide with moments into a metal.", "r²SCAN can give a metal moments that are too large, or that the real one lacks, and can choose the wrong order."], "caution": "Some of these results are doubtful; see the notes after them.", "values": {"sites": {"Rb1": {"Vzz_1e21_V_per_m2": -0.22, "asymmetry": 0.0, "isotope": "87Rb", "quadrupole_coupling_size_MHz": 0.697, "highest_NQR_line_MHz": 0.349}, "Rb2": {"Vzz_1e21_V_per_m2": 0.17, "asymmetry": 0.0, "isotope": "87Rb", "quadrupole_coupling_size_MHz": 0.548, "highest_NQR_line_MHz": 0.274}, "Ag": {"Vzz_1e21_V_per_m2": 0.22, "asymmetry": 0.0}, "Hg": {"Vzz_1e21_V_per_m2": -0.99, "asymmetry": 0.0, "Vzz_axis": "along c", "isotope": "201Hg", "quadrupole_coupling_size_MHz": 9.23, "highest_NQR_line_MHz": 4.61}, "F1": {"Vzz_1e21_V_per_m2": 11.9, "asymmetry": 0.01}, "F2": {"Vzz_1e21_V_per_m2": 12.8, "asymmetry": 0.0}}}, "structure": {"cell": {"a": 6.33, "c": 7.769}, "sites": [["Rb", "1a", 0, 0, 0], ["Rb", "2d", "1/3", "2/3", 0.3374], ["Ag", "1b", 0, 0, 0.5], ["Hg", "2d", "1/3", "2/3", 0.828], ["F", "3e", 0.5, 0, 0], ["F", "6i", 0.1647, 0.8353, 0.6625]], "relaxed_in": "r²SCAN", "starting_structure": "a calculated one from the Alexandria database"}, "ground_state": {"method": "r²SCAN", "program": "dft", "energy_above_hull_meV_per_atom": 21, "magnetic_order": "antiferromagnetic", "kind_of_order_is_decided_in_this_method": false}, "notes_on_the_results": {"notes": ["At Rb1, Rb2, Ag, F1 and F2, a coarser mesh of k-points may change the gradient by up to a quarter, or by 0.04 × 10²¹ V/m² where it is small.", "The remaining notes are on the crystal's structure and ground state.", "The magnetic order is undecided, since the lowest states are too close to rank with confidence.", "The Ag ions lie on a symmetry axis and, by a rough count from the net moment, may have their d level partly filled, and no run started from a Jahn–Teller distortion that alternates from ion to ion. So r²SCAN could have missed a gap that needs such a distortion, or an order of the orbitals or charges.", "The ground state's Fermi level lies about 0.2 eV below a gap of about 1.1 eV, with 2 holes between them for every 30 atoms."]}, "run_times": {"this_property": ["r²SCAN single point with electric field gradients (30 atoms, 243 k-points, spin-polarised): 33 s on 16 vCPUs (Intel Xeon).", "r²SCAN single point with electric field gradients on a coarser k-mesh as a check (30 atoms, 144 k-points, spin-polarised): 50 s on 16 vCPUs (Intel Xeon).", "Together these used 22 vCPU-minutes."]}}